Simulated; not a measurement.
{"formula": "CsGa2P5O16", "space_group": "Pc", "property": "effective masses", "method": {"name": "r²SCAN without spin–orbit coupling or phonons, as the bare bands' conductivity masses, averaged over each edge's carriers at 300 K", "program": "The DFT code and BoltzTraP2 26.3.1", "known_error": "We have no test on bands as narrow as its holes', whose masses depend strongly on the functional, and whose real carriers often hop as small polarons, while in our tests the electrons' masses of 12 semiconductors were 8% off HSE06's."}, "notes": ["A carrier's mass is the harmonic mean over directions.", "The distance to the next band is the least at one k-point, among the states within 0.1 eV of the edge.", "A density-of-states mass gives the effective density of states at 300 K, and can lie under the conductivity mass where a band isn't parabolic.", "Values are capped at 50 mₑ. A heavier mass is only rough, and the interpolation's noise can make it far too light.", "The remaining notes are on the crystal's structure and ground state.", "The gap in r²SCAN is typically 20 to 30% too narrow, by our tests."], "structure": {"cell": {"a": 7.474, "b": 9.256, "c": 10.237, "beta": 112.39}, "sites": [["Cs", "2a", 0.0004, 0.1969, 0.0023], ["Ga", "2a", 0.0671, 0.3693, 0.6092], ["Ga", "2a", 0.6244, 0.1385, 0.2156], ["P", "2a", 0.3825, 0.1397, 0.6189], ["P", "2a", 0.4289, 0.2966, 0.875], ["P", "2a", 0.4807, 0.4551, 0.2356], ["P", "2a", 0.7175, 0.1271, 0.5475], ["P", "2a", 0.8783, 0.4152, 0.2754], ["O", "2a", 0.1825, 0.1997, 0.5532], ["O", "2a", 0.2121, 0.2985, 0.8097], ["O", "2a", 0.3086, 0.4813, 0.6211], ["O", "2a", 0.39, 0.0207, 0.1457], ["O", "2a", 0.4788, 0.2967, 0.2643], ["O", "2a", 0.4997, 0.1813, 0.5261], ["O", "2a", 0.5051, 0.2175, 0.7663], ["O", "2a", 0.5127, 0.4567, 0.8789], ["O", "2a", 0.5252, 0.2309, 0.0158], ["O", "2a", 0.6677, 0.4937, 0.2055], ["O", "2a", 0.7014, 0.0652, 0.4065], ["O", "2a", 0.7675, 0.0117, 0.6615], ["O", "2a", 0.8429, 0.2591, 0.5956], ["O", "2a", 0.848, 0.2539, 0.256], ["O", "2a", 0.9558, 0.461, 0.4285], ["O", "2a", 0.9913, 0.4677, 0.1909]], "relaxed_in": "r²SCAN", "starting_structure": "a measured one from the Crystallography Open Database"}, "values": {"electron_mass_mₑ": 0.53, "electron_masses_by_direction_mₑ": {"along b": 0.48, "at 6° from a": 0.53, "at 6° from the normal to the ab plane": 0.57}, "electron_density_of_states_mass_mₑ": 0.52, "effective_density_of_conduction_states_at_300_K_per_cm3": 9.4e+18, "conduction_bottom_at": "Γ", "distance_to_the_next_conduction_band_eV": 1.13, "hole_mass_mₑ": 12, "hole_masses_by_direction_mₑ": {"at 3° from c": 7.2, "along b": 10, "at 3° from the normal to the bc plane": "over 50"}, "hole_density_of_states_mass_mₑ": 8.5, "effective_density_of_valence_states_at_300_K_per_cm3": 6.2e+20, "valence_top_at": "Γ", "distance_to_the_next_valence_band_eV": 0.0}, "ground_state": {"method": "r²SCAN", "program": "dft", "energy_above_hull_meV_per_atom": 0, "magnetic_order": "none"}, "notes_on_the_results": {"notes": ["Holes, whose edge lies at Γ: 7.24 mₑ at 3° from c, 10.4 along b and 71 at 3° from the normal to the bc plane, with a harmonic mean of 12.1. Their density-of-states mass, with all bands and valleys, is 8.52 mₑ. At the edge's own wavevector, the next band lies 0.16 eV lower. Among the states within 0.1 eV of the edge, that vertical distance falls to zero."]}, "run_times": {"this_property": ["r²SCAN single point with band energies, 5 runs (48 atoms, 20 k-points): from 38 s (bands at 32 k-points) to 5.5 min (bands at 320 k-points) on 16 vCPUs (AMD EPYC), summing to 13 min.", "BoltzTraP2, band interpolation and Boltzmann transport (48 atoms, 5 bands, 310 irreducible k-points): 4 s on 4 vCPUs (AMD EPYC).", "Together these used 3.5 vCPU-hours."]}}